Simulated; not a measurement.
{"formula": "ScRhPdCu", "space_group": "Pmmm", "property": "plasma frequency and Fermi velocity", "method": {"name": "r²SCAN", "program": "The DFT code and BoltzTraP2 26.3.1", "known_error": "In our tests on 28 metals, its plasma frequencies missed the measured ones by 13% in the median and were mostly too high, most of all in the magnets Fe and FeSn, at 1.7 and 2.6 times the measured."}, "notes": ["BoltzTraP2 interpolated the bands from 546 irreducible k-points. The sums over the Fermi surface are at 300 K, without spin–orbit coupling. The plasma frequency is Drude's, unscreened. All electrons are taken to have one mean free path λ, which isn't calculated. Correlations that make electrons heavier are left out."], "values": {"plasma_frequency_eV": 4.68, "rms_fermi_velocity_1e5_m_per_s": 5.21, "resistivity_times_mean_free_path_1e-16_ohm_m2": 12.2, "lowest_plasma_frequency_eV": 4.02, "highest_plasma_frequency_eV": 5.19, "resistivity_times_mean_free_path_along_best_axis_1e-16_ohm_m2": 10.2, "resistivity_times_mean_free_path_along_worst_axis_1e-16_ohm_m2": 15.8}, "structure": {"cell": {"a": 3.627, "b": 3.939, "c": 4.096}, "sites": [["Sc", "1a", 0, 0, 0], ["Rh", "1f", 0.5, 0.5, 0], ["Pd", "1d", 0.5, 0, 0.5], ["Cu", "1g", 0, 0.5, 0.5]], "relaxed_in": "r²SCAN", "starting_structure": "a calculated one from the Alexandria database"}, "ground_state": {"method": "r²SCAN", "program": "dft", "energy_above_hull_meV_per_atom": 10, "magnetic_order": "none"}, "notes_on_the_results": {"notes": ["The plasma frequency is 5.19 eV along c, 4.75 along b and 4.02 along a, with a root mean square of 4.68. On their own k-mesh, these sums have 0.45 states per eV and atom at the Fermi level.", "The resistivity times λ is 10.2 × 10⁻¹⁶ Ω m² along c, 11.8 along b and 15.8 along a, with a harmonic mean of 12.2."]}, "run_times": {"this_property": ["r²SCAN single point with band energies, 3 runs (4 atoms, 720 k-points): from 10 s (bands at 205 k-points) to 13 s (bands at 546 k-points) on 4 vCPUs (AMD EPYC), summing to 35 s.", "BoltzTraP2, band interpolation and Boltzmann transport, 2 runs (4 atoms, 4 bands): 9 s (205 irreducible k-points) and 11 s (546 irreducible k-points) on 4 vCPUs (AMD EPYC).", "Together these used 3.7 vCPU-minutes."]}}